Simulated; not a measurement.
{"formula": "Y3Cu2Al", "space_group": "P4/mmm", "property": "electric field gradients and quadrupole couplings", "method": {"name": "r²SCAN", "program": "dft", "known_error": "In our tests on 74 crystals, 83 quadrupole couplings of various elements lay typically 10% from the measured ones, and within 25% four times in five, though small ones can be far off."}, "notes": ["The gradients are for atoms at rest. Vzz is the tensor's principal value of largest size. A coupling is the size of eQVzz/h, for the isotope's tabulated quadrupole moment Q (Stone, IAEA, INDC(NDS)-0833, 2021). A site's number counts its element's sites in the structure's order."], "caution": "Some of these results are doubtful; see the notes after them.", "values": {"sites": {"Y1": {"Vzz_1e21_V_per_m2": -2.6, "asymmetry": 0.0}, "Y2": {"Vzz_1e21_V_per_m2": -0.15, "asymmetry": 0.0}, "Cu": {"Vzz_1e21_V_per_m2": 0.24, "asymmetry": 0.0, "Vzz_axis": "along c", "isotope": "63Cu", "quadrupole_coupling_size_MHz": 1.28, "highest_NQR_line_MHz": 0.641}, "Al": {"Vzz_1e21_V_per_m2": -1.19, "asymmetry": 0.0, "isotope": "27Al", "quadrupole_coupling_size_MHz": 4.23, "highest_NQR_line_MHz": 1.27}}}, "structure": {"cell": {"a": 3.481, "c": 10.741}, "sites": [["Y", "1a", 0, 0, 0], ["Y", "2g", 0, 0, 0.3214], ["Cu", "2h", 0.5, 0.5, 0.1645], ["Al", "1d", 0.5, 0.5, 0.5]], "relaxed_in": "r²SCAN", "starting_structure": "a calculated one from the Alexandria database"}, "ground_state": {"method": "r²SCAN", "program": "dft", "energy_above_hull_meV_per_atom": 31, "magnetic_order": "none"}, "notes_on_the_results": {"notes": ["At Cu, a coarser mesh of k-points changes the gradient by 21%.", "By Löwdin's projections, Cu's d orbitals hold 9.70 electrons, and dxy + dx²−y² − (dxz + dyz)/2 − dz² is −0.01, with z along the axis of Vzz. These counts move charge from anions to cations, so they compare only between sites with like neighbours, and to about 0.03 electron. A positive imbalance makes Vzz more positive, but uneven p orbitals, which aren't counted, often outweigh it.", "At Y1, Y2 and Al, a coarser mesh of k-points may change the gradient by up to a quarter, or by 0.04 × 10²¹ V/m² where it is small."]}, "run_times": {"this_property": ["r²SCAN single point with electric field gradients (6 atoms, 3,240 k-points): 8 s on 16 vCPUs (AMD EPYC).", "r²SCAN single point with electric field gradients (6 atoms, 1,352 k-points): 18 s on 4 vCPUs (AMD EPYC).", "r²SCAN single point (6 atoms, 726 k-points): 16 s on 4 vCPUs (AMD EPYC).", "Together these used 4.4 vCPU-minutes."]}}